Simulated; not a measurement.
{"formula": "Ca5Pd", "space_group": "Pnma", "property": "electric field gradients and quadrupole couplings", "method": {"name": "r²SCAN", "program": "our DFT code", "known_error": "In our tests on 74 crystals, 83 quadrupole couplings of various elements lay typically 10% from the measured ones, and within 25% four times in five, though small ones can be far off."}, "notes": ["The gradients are for atoms at rest. Vzz is the tensor's principal value of largest size. A coupling is the size of eQVzz/h, for the isotope's tabulated quadrupole moment Q (Stone, IAEA, INDC(NDS)-0833, 2021). A site's number counts its element's sites in the structure's order.", "The gradient at Pd is what is left of large parts that cancel. In our repeats of gradients over 0.3 × 10²¹ V/m² that passed our other checks, our DFT code's and VASP's sizes differed by over a quarter at 3 of 36 sites of Pd and 12 of 55 of Pt."], "caution": "Some of these results are doubtful; see the notes after them.", "values": {"sites": {"Ca1": {"Vzz_1e21_V_per_m2": -2.77, "asymmetry": 0.37, "Vzz_axis": "at 13° to its shortest bond (to Pd)", "isotope": "43Ca", "quadrupole_coupling_size_MHz": 2.73, "highest_NQR_line_MHz": 0.577}, "Ca2": {"Vzz_1e21_V_per_m2": -1.72, "asymmetry": 0.76, "Vzz_axis": "at 41° to its shortest bond (to Pd)", "isotope": "43Ca", "quadrupole_coupling_size_MHz": 1.7, "highest_NQR_line_MHz": 0.342}, "Ca3": {"Vzz_1e21_V_per_m2": -0.68, "asymmetry": 0.79, "Vzz_axis": "towards a neighbouring Pd", "isotope": "43Ca", "quadrupole_coupling_size_MHz": 0.667, "highest_NQR_line_MHz": 0.133}, "Pd": {"Vzz_1e21_V_per_m2": 3.98, "asymmetry": 0.94, "isotope": "105Pd", "quadrupole_coupling_size_MHz": 63.5, "highest_NQR_line_MHz": 17.0}}}, "structure": {"cell": {"a": 7.673, "b": 16.352, "c": 6.813}, "sites": [["Ca", "4c", 0.0941, 0.25, 0.1548], ["Ca", "8d", 0.0377, 0.6433, 0.3261], ["Ca", "8d", 0.1886, 0.5601, 0.8465], ["Pd", "4c", 0.2589, 0.25, 0.5423]], "relaxed_in": "r²SCAN", "starting_structure": "a guess, made by putting other elements into another crystal's structure, and relaxing or resizing it with learned potentials"}, "ground_state": {"method": "r²SCAN", "program": "our DFT code", "energy_above_hull_meV_per_atom": 0, "magnetic_order": "none"}, "notes_on_the_results": {"notes": ["At Pd, a coarser mesh of k-points may change the gradient by up to a quarter, or by 0.04 × 10²¹ V/m² where it is small.", "Where the asymmetry is near 1, Vzz's sign and axis say little.", "The remaining notes are on the crystal's structure and ground state.", "Learned potentials relaxed some other structures of this formula and put them higher, and DFT didn't calculate them, so one may still be lower."]}, "run_times": {"this_property": ["Our DFT code, r²SCAN single point with electric field gradients, 2 runs (24 atoms): 28 s (240 k-points) and 37 s (120 k-points) on 16 vCPUs."]}}